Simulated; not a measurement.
{"formula": "YMgO", "space_group": "Cmce", "property": "electric field gradients and quadrupole couplings", "method": {"name": "r²SCAN", "program": "dft", "known_error": "In our tests on 74 crystals, 83 quadrupole couplings of various elements lay typically 10% from the measured ones, and within 25% four times in five, though small ones can be far off."}, "notes": ["The gradients are for atoms at rest. Vzz is the tensor's principal value of largest size. A coupling is the size of eQVzz/h, for the isotope's tabulated quadrupole moment Q (Stone, IAEA, INDC(NDS)-0833, 2021)."], "caution": "Some of these results are doubtful; see the notes after them.", "values": {"sites": {"Y": {"Vzz_1e21_V_per_m2": 4.56, "asymmetry": 0.07}, "Mg": {"Vzz_1e21_V_per_m2": -0.41, "asymmetry": 0.21, "Vzz_axis": "towards a neighbouring Mg", "isotope": "25Mg", "quadrupole_coupling_size_MHz": 1.97, "highest_NQR_line_MHz": 0.585}, "O": {"Vzz_1e21_V_per_m2": 0.49, "asymmetry": 0.17, "isotope": "17O", "quadrupole_coupling_size_MHz": 0.306, "highest_NQR_line_MHz": 0.091}}}, "structure": {"cell": {"a": 15.836, "b": 5.633, "c": 5.65}, "sites": [["Y", "8d", 0.185, 0, 0], ["Mg", "8f", 0, 0.1838, 0.3257], ["O", "8e", 0.25, 0.2496, 0.25]], "relaxed_in": "r²SCAN", "starting_structure": "a calculated one from the Alexandria database"}, "ground_state": {"method": "r²SCAN", "program": "dft", "energy_above_hull_meV_per_atom": 66, "magnetic_order": "none"}, "notes_on_the_results": {"notes": ["At Mg, a coarser mesh of k-points changes the gradient by 18%.", "At Y and O, a coarser mesh of k-points may change the gradient by up to a quarter, or by 0.04 × 10²¹ V/m² where it is small.", "The remaining notes are on the crystal's structure and ground state.", "The ground state's bands, in r²SCAN, touch or overlap only slightly, and that functional can close a real gap."]}, "run_times": {"this_property": ["r²SCAN single point with electric field gradients, 2 runs (12 atoms): 7 s (420 k-points) and 12 s (768 k-points) on 16 vCPUs (AMD EPYC)."]}}